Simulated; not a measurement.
{"formula": "Sr2ZnPdO5", "space_group": "Cmc2_1", "property": "refractive index and optical absorption", "method": {"name": "r²SCAN by independent particles, moved to HSE06's gap, without excitons, local fields, phonons or spin–orbit coupling", "program": "dft", "known_error": "In our tests on 54 crystals with direct gaps over 1.2 eV, it missed the refractive index measured below the gap by 3% on average, while Abbe numbers were about a quarter too high, and absorption near the edge was often only half the measured."}, "notes": ["The onsets share the error of HSE06's gap. We have no test on such crystals, and in our tests on nine compounds of Pd, Pt or Ir without moments, none an oxide, fluoride or chloride, HSE06 missed the measured gap by 0.3 eV on average, either way.", "Coordinates of k are in the reciprocal axes of the conventional cell.", "The remaining notes are on the crystal's structure and ground state.", "The gap of an oxide of Zn, Cd, In or tetravalent Sn in r²SCAN is often half the real one."], "caution": "Some of these results are doubtful; see the notes after them.", "structure": {"cell": {"a": 3.28, "b": 14.184, "c": 10.296}, "sites": [["Sr", "4a", 0, 0.0998, 0], ["Sr", "4a", 0, 0.1297, 0.3717], ["Zn", "4a", 0, 0.4496, 0.2193], ["Pd", "4a", 0, 0.2174, 0.6521], ["O", "4a", 0, 0.0723, 0.6232], ["O", "4a", 0, 0.2745, 0.0289], ["O", "4a", 0, 0.2989, 0.2735], ["O", "4a", 0, 0.358, 0.678], ["O", "4a", 0, 0.4989, 0.3881]], "relaxed_in": "r²SCAN", "starting_structure": "a calculated one from the Alexandria database"}, "values": {"refractive_index_at_long_wavelengths": 2.28, "electronic_permittivity": 5.21, "refractive_index_at_589_nm": 2.46, "refractive_index_at_589_nm_by_polarisation": {"along a": 2.64, "along b": 2.45, "along c": 2.27}, "birefringence_at_long_wavelengths": 0.285, "birefringence_at_589_nm": 0.365, "abbe_number": null, "onset_of_direct_absorption_at_1_per_μm_eV": 2.51, "onset_above_band_gap_eV": 0.59, "onset_of_direct_absorption_at_10_per_μm_eV": 3.18, "direct_absorption_at_589_nm_per_μm": 0, "efficiency_of_an_ideal_solar_cell_0.5_μm_thick_by_direct_absorption_percent": 9.2}, "ground_state": {"method": "r²SCAN", "program": "dft", "energy_above_hull_meV_per_atom": 63, "magnetic_order": "none"}, "notes_on_the_results": {"notes": ["Every transition is moved up by 1.28 eV, which makes the least direct gap 2.41 eV, as in HSE06. The band gap in HSE06 is 1.92 eV, and without phonons nothing is absorbed between the two.", "The transition across r²SCAN's least direct gap, at a point near k = (0.37, 0.63, 0), is forbidden or nearly so: its Kane energy 2|p|²/m is under 0.01 eV. No transition at that point up to 3.0 eV higher has a mean Kane energy of 1 eV.", "Some polarisation reaches 1 per μm at 2.48 eV, and at 2.57 eV all of them do, a spread of 0.10 eV. By axis, it is first reached at 2.53 eV along a, 2.57 eV along b and 2.48 eV along c.", "Up to 9 eV, the mean ε₂, smoothed, has peaks of 8.5 at 4.6 eV and 5.4 at 5.4 eV.", "The mean index rises by 0.2266 from 656 to 486 nm, for an Abbe number of 6.4, which doesn't count, since the crystal absorbs at or near those wavelengths.", "Sunlight (AM1.5G) offers 16.4 mA/cm² above the band gap of 1.92 eV, of which a film 500 nm thick on a mirror, with no reflection at its front, absorbs 6.2 by direct transitions. With only the radiative loss of a perfect absorber with that gap, a film's efficiency would be 9.2%. With so indirect a gap a real film also absorbs with a phonon's help, as silicon does, and could be far more efficient. That is as uncertain as the absorption near the edge.", "The shift exceeds the gap that it corrects, so the strength of the absorption near the edge is uncertain."]}, "run_times": {"this_property": ["HSE06 single point with band energies (18 atoms, 80 k-points, bands at 4 k-points): 89 s on 16 vCPUs (AMD EPYC).", "r²SCAN single point with independent-particle optics, 2 runs (18 atoms, 144 k-points): 60 s (1 k-point for the optics, 54 empty bands) and 14 min (83 empty bands) on 4 vCPUs (AMD EPYC).", "Together these used 83 vCPU-minutes."]}}